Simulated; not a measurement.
{"formula": "C22H28MnN6O10S2", "space_group": "P-1", "property": "orbital make-up of the electronic states", "method": {"name": "r²SCAN+rVV10, with Löwdin's projections of the states", "program": "our DFT code", "known_error": "In our tests on 61 crystals, our DFT code and VASP agreed within 0.05 eV on a centre and 1 point on a share nine times in ten, but another choice of orbitals often changes a share by 10 to 60% of itself, and typically moves a centre by 0.1 eV, or by 0.3 for an early metal's d and 0.7 for a metal's p."}, "notes": ["Our DFT code projects the states on free atoms' orbitals, made orthogonal by Löwdin's method, and our own script averages over energy, so counts and shares are approximate.", "A shell's centre is the mean energy of the middle 80% of its filled states, over all its element's atoms, and its marks are the means around their 10% and 90% points. Its count includes its share of the bonds, so a formally empty shell has one too.", "What a shell has below the lowest energy that is counted, as in the 2s bands of N, O and F, is left out, so its count can be short.", "Energies are from the valence-band top, and states are counted down to −12 eV. A shell may have gaps between its marks, so its centre is a mean and needn't be a level. Weight in a distant band can pull a mark far out, and the centre too.", "The shares of the highest filled and the lowest empty state are means over any states that are degenerate with them. Those within 0.3 eV can differ, since a flatter band nearby can outweigh that state.", "The rest of the states lies in shells that aren't named, such as most elements' outer s, or in no orbital, as between the atoms. Most metals' empty p shells aren't projected on, so their neighbours' counts and shares take in part of that weight.", "The remaining notes are on the crystal's structure and ground state.", "Without a U, the gap in r²SCAN+rVV10 of a compound with moments on an open d shell can be several times too narrow.", "r²SCAN+rVV10 can choose the wrong magnetic order, or give one to a crystal that really has none."], "caution": "The crystal's structure or ground state is in some doubt; see the notes after the results.", "structure": {"cell": {"a": 8.19, "b": 9.073, "c": 9.331, "alpha": 87.88, "beta": 77.31, "gamma": 78.54}, "sites": [["N", "2i", 0.0756, 0.7511, 0.0213], ["N", "2i", 0.2786, 0.6381, 0.387], ["N", "2i", 0.5024, 0.5604, 0.7296], ["H", "2i", 0.0107, 0.4646, 0.2522], ["H", "2i", 0.0728, 0.2257, 0.3543], ["H", "2i", 0.1053, 0.2649, 0.7898], ["H", "2i", 0.1128, 0.7165, 0.5439], ["H", "2i", 0.085, 0.908, 0.7085], ["H", "2i", 0.2319, 0.9814, 0.742], ["H", "2i", 0.267, 0.3344, 0.0797], ["H", "2i", 0.2677, 0.7452, 0.836], ["H", "2i", 0.2831, 0.065, 0.1082], ["H", "2i", 0.2712, 0.8485, 0.2937], ["H", "2i", 0.3483, 0.0036, 0.9395], ["H", "2i", 0.3976, 0.1215, 0.5425], ["H", "2i", 0.4732, 0.2327, 0.906], ["H", "2i", 0.4425, 0.7833, 0.5517], ["Mn", "1a", 0, 0, 0], ["C", "2i", 0.0058, 0.6735, 0.1355], ["C", "2i", 0.0714, 0.5239, 0.1592], ["C", "2i", 0.2145, 0.4509, 0.0607], ["C", "2i", 0.2131, 0.6805, 0.9269], ["C", "2i", 0.2881, 0.5303, 0.941], ["C", "2i", 0.3393, 0.7323, 0.2852], ["C", "2i", 0.3624, 0.4947, 0.373], ["C", "2i", 0.4243, 0.126, 0.3082], ["C", "2i", 0.4399, 0.4646, 0.83], ["C", "2i", 0.4287, 0.1989, 0.4521], ["C", "2i", 0.5184, 0.3131, 0.8264], ["O", "2i", 0.0498, 0.7592, 0.6403], ["O", "2i", 0.107, 0.9923, 0.7628], ["O", "2i", 0.2556, 0.0136, 0.0271], ["O", "2i", 0.2908, 0.155, 0.2592], ["O", "2i", 0.4425, 0.966, 0.7496], ["S", "2i", 0.278, 0.3716, 0.5054]], "relaxed_in": "r²SCAN+rVV10", "starting_structure": "a measured one from the Crystallography Open Database"}, "values": {"filled_shells": {"N 2p": {"electrons_per_atom": 3.3, "centre_eV": -5.09, "lower_mark_eV": -9.3, "upper_mark_eV": -2.3}, "H 1s": {"electrons_per_atom": 0.5, "centre_eV": -7.64, "lower_mark_eV": -10.0, "upper_mark_eV": -4.7}, "Mn 3d": {"electrons_per_atom": 5.2, "centre_eV": -1.82, "lower_mark_eV": -4.9, "upper_mark_eV": -0.1}, "C 2p": {"electrons_per_atom": 2.4, "centre_eV": -6.44, "lower_mark_eV": -9.6, "upper_mark_eV": -3.0}, "O 2p": {"electrons_per_atom": 4.9, "centre_eV": -5.25, "lower_mark_eV": -9.4, "upper_mark_eV": -2.7}, "S 3p": {"electrons_per_atom": 3.9, "centre_eV": -4.07, "lower_mark_eV": -7.9, "upper_mark_eV": -1.7}}, "shares_within_0.3_eV_of_the_valence_band_top_percent": {"Mn 3d": 63, "N 2p": 15, "O 2p": 9, "C 2p": 3, "H 1s": 2, "the rest": 8}, "shares_within_0.3_eV_of_the_conduction_band_bottom_percent": {"C 2p": 74, "N 2p": 22, "the rest": 3}, "shares_of_the_highest_filled_state_percent": {"Mn 3d": 63, "N 2p": 16, "O 2p": 9, "C 2p": 3, "H 1s": 2, "the rest": 8}, "shares_of_the_lowest_empty_state_percent": {"C 2p": 73, "N 2p": 22, "the rest": 4}, "other_spins_edge_below_the_valence_band_top_eV": 1.6, "other_spins_edge_above_the_conduction_band_bottom_eV": 0.0, "top_and_bottom_have_opposite_spins": true}, "ground_state": {"method": "r²SCAN+rVV10", "program": "our DFT code", "energy_above_hull_meV_per_atom": 178, "magnetic_order": "ferromagnetic", "kind_of_order_is_decided_in_this_method": false}, "notes_on_the_results": {"notes": ["The remaining notes are on the crystal's structure and ground state.", "Its volume ends 5% smaller than in the measured structure from which it began. The calculation leaves out thermal and zero-point expansion.", "The magnetic order is undecided, since the lowest states are too close to rank with confidence. The spins lie 8.2 Å or more apart and hardly couple, so they would be paramagnetic at all but the lowest temperatures."]}, "run_times": {"this_property": ["Our DFT code, r²SCAN+rVV10 single point with density of states (69 atoms, 36 k-points, 294-point k-mesh for the density of states, spin-polarised): 5.7 min on 16 vCPUs (AMD EPYC)."]}}